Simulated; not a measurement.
{"title": "Dissociative adsorption, on bare Ag(111): SiMe₃(NMe₂) dissociates at its bond to NMe₂", "sort": "dissociative adsorption", "process": "Steps of this sort occur in an inhibitor's adsorption for area-selective deposition. These molecules and this surface are one of many combinations that were calculated for comparison, and need not be a working process.", "equation": "SiMe₃(NMe₂) → SiMe₃* + NMe₂*", "notation": "A star marks what is bound to the surface. Me is methyl and NMe₂ is dimethylamido.", "surface": "bare Ag(111)", "molecules": ["SiMe₃(NMe₂), (dimethylamino)trimethylsilane (DMATMS)"], "series": [{"series": "on several surfaces: SiMe₃(NMe₂) dissociates at its bond to NMe₂", "what_changes": "the surface", "here": "bare Ag(111)"}], "method": {"slab": "The slab was cut from the bulk crystal, with 4 atomic layers. The lowest 2 are held at the bulk's places. The cell has r²SCAN+rVV10's own lattice constants. For this record DFT relaxed all but the 32 held atoms of the slab's 64 (Ag₆₄), in a periodic cell of 11.53 by 11.53 Å at 120° (1.15 nm²) that is 25 Å high.", "dft": "Plane-wave PAW DFT in our DFT code, with a cutoff of 510 eV (around which the plane waves fade out), a 4×4 mesh of k-points shifted from Γ by 0.5 and 0.5 of a step, Gaussian smearing of 0.2 eV and a dipole correction. Each gas is one molecule in a box, at the same cutoff. Structures were converged on r²SCAN+rVV10's own forces, to 0.03 eV/Å unless a doubt says otherwise, by our optimiser, in which a learned potential only chooses the next point. Each energy is then a single point with a search for lower electronic states, magnetic ones included. The values in rev-vdW-DF2 and RPBE are such single points on r²SCAN+rVV10's structures, and not those methods' own minima or saddles. RPBE has no dispersion term, so can put a state that dispersion binds, as it does a large adsorbed molecule, far too high.", "search": "Paths were searched with the potential PET-MAD (PET-MAD-S 1.6, learned from r²SCAN without spin), with D3(BJ) added. From 3 choices of reacting atoms it relaxed 198 poses with the bonds half made, tried to climb from 25 of them to saddles, and drove the bonds from 20 other starts, and found 24 paths, repeats included. The choices were of these sorts: over one Ag atom; with the molecule's Si brought to an Ag atom bonded to nine Ag, and its N to an Ag atom bonded to nine Ag; with only the ligand brought to an Ag atom bonded to nine Ag. A second learned potential made 134 further searches for saddles and relaxed 200 poses of the adsorbed gas. The path that is given began as the second potential's proposal. 7 of the lowest paths were then tried in DFT. The record gives one that runs downhill from the gas if there is one, and otherwise the lowest, preferring those without side reactions. Each saddle has a negative curvature in DFT, and was followed down on both sides. A lower path, or another reaction altogether, may exist. Any barrier between the gas and the path's start wasn't searched for in DFT.", "zero_point_terms": "They are harmonic, from the vibrations of 9 atoms at and around the reacting bonds, with all the others held. Each is for r²SCAN+rVV10's own states, and needn't suit a method whose value is between others. None is given for a value whose free molecule isn't wholly among those atoms.", "warnings": "The optimiser's points go through the program's interface for dynamics, which can warn of a trajectory's energy whenever the search jumps to an unrelated structure. A real change of electronic state at a given structure shows against its single point, and is then listed as a doubt."}, "known_errors": ["This sort of step missed our check against measurements. Against 10 barriers from the gas to the dissociation of H₂, CH₄ and NH₃ on elemental metals, derived from experiments, r²SCAN+rVV10 was off by 0.34 eV on average (55% of their mean size), and too low in 9. Of 24 differences over 0.3 eV between those cases, r²SCAN+rVV10 had the right sign in 24, and was off by 0.26 eV (35%) on average. Most of the references are for a rigid face, where ours relaxes. That of H₂ on Ru is on the way in from the gas, where ours is a later saddle. No precursor was checked.", "In 97 random steps of this kind, searched with one potential, a second search with twice the tries found a path more than 0.1 eV lower, or one with no barrier, in 16, where barriers averaged 0.9 eV. Three slower ones hadn't ended, and neither search can find a mechanism that wasn't among its routes.", "On our structures, mostly of non-metals, VASP's single points repeated 133 of r²SCAN+rVV10's barriers to 0.008 eV on average (1% of their mean size), and 159 reaction energies to 0.012 eV (1%). A finer k-mesh moved such values by under 0.01 eV on average (under 1%), and by 0.17 eV at most.", "Energies are electronic ones, extrapolated to no smearing, with no zero-point, thermal or entropy terms and no spin–orbit coupling. They hold for this slab and coverage, and the slab's size wasn't varied for this case."], "reacting_bonds": {"site_and_mechanism": "with the molecule's Si brought to an Ag atom bonded to nine Ag, and its N to an Ag atom bonded to nine Ag", "bonds_to_break": ["Si65–N79"], "pairs_that_the_search_drew_together": ["Si65–Ag53", "N79–Ag52"]}, "outcome": "One saddle was found on the path.", "values": [{"quantity": "barrier", "definition": "The energy of the saddle less that of the path's start.", "eV": {"r²SCAN+rVV10": 2.32, "rev-vdW-DF2": 2.26, "RPBE": 2.61}, "agreement": "The slab's 2 methods with dispersion span 0.06 eV, or 3% of r²SCAN+rVV10's value.", "zero_point_term_to_add_eV": {"r²SCAN+rVV10": -0.06}}, {"quantity": "saddle's energy from the gas", "definition": "The energy of the saddle less that of the reactants apart. It's negative where the saddle lies below the gas's level.", "eV": {"r²SCAN+rVV10": 1.45, "rev-vdW-DF2": 1.63, "RPBE": 3.24}, "agreement": "The slab's 2 methods with dispersion agree on the sign, and span 0.18 eV, or 12% of r²SCAN+rVV10's value. RPBE, without dispersion, has the same sign as r²SCAN+rVV10."}, {"quantity": "reverse barrier", "definition": "The energy of the saddle less that of the path's end.", "eV": {"r²SCAN+rVV10": 0.87, "rev-vdW-DF2": 0.78, "RPBE": 0.85}, "agreement": "The slab's 2 methods with dispersion span 0.09 eV, or 10% of r²SCAN+rVV10's value.", "zero_point_term_to_add_eV": {"r²SCAN+rVV10": -0.01}}, {"quantity": "largest rise", "definition": "Each method's own largest rise from one state to a later one, between the reactants and the products, among the states that it calculated. In r²SCAN+rVV10 it's from the path's start to the saddle.", "eV": {"r²SCAN+rVV10": 2.32, "rev-vdW-DF2": 2.26, "RPBE": 3.24}, "agreement": "The slab's 2 methods with dispersion span 0.06 eV, or 3% of r²SCAN+rVV10's value.", "zero_point_term_to_add_eV": {"r²SCAN+rVV10": -0.06}}, {"quantity": "adsorption energy", "definition": "The energy of the path's start less that of the reactants apart. It's negative where the gas binds, before it reacts. Only places near the reacting sites were searched.", "eV": {"r²SCAN+rVV10": -0.87, "rev-vdW-DF2": -0.63, "RPBE": 0.62}, "agreement": "The slab's 2 methods with dispersion agree on the sign, and span 0.24 eV, or 28% of r²SCAN+rVV10's value. RPBE, without dispersion, has the opposite sign to r²SCAN+rVV10."}, {"quantity": "reaction energy", "definition": "The energy of the path's end less that of the reactants apart. It's negative where the step releases energy. The product is the minimum in which this path ends, and may not be the lowest.", "eV": {"r²SCAN+rVV10": 0.58, "rev-vdW-DF2": 0.85, "RPBE": 2.39}, "agreement": "The slab's 2 methods with dispersion agree on the sign, and span 0.27 eV, or 47% of r²SCAN+rVV10's value. RPBE, without dispersion, has the same sign as r²SCAN+rVV10."}], "notes": ["A separate search over sites and conformers found no product of this equation alone that lies more than 0.05 eV below this path's.", "No rate is given, since the barrier or the vibrations that were calculated don't support one."], "states": {"about": "All of these are r²SCAN+rVV10's, unless a key names another method. An atom's number is its place in the cell, and a bonded neighbour is any atom within about 1.3 times the sum of the covalent radii, which at a saddle can be a mere contact. Energies count from the surface before the step, with any arriving gas far away. An imaginary wavenumber is from DFT's curvature along a direction that the optimiser's model gave, so its size is a lower limit. Where a molecule has no bound empty level, its LUMO is a state of its box. A d band's centre is taken from 10 eV below the Fermi level to 5 eV above. The dipole is the whole cell's, and is positive where its positive end is on top.", "in_order": [{"state": "the surface before the step", "is": "a minimum", "bonded_neighbours_Å": {"Ag52": "9 Ag at 2.87 to 2.88", "Ag53": "9 Ag at 2.87 to 2.88"}, "bader_charges_e": {"Ag52": -0.02, "Ag53": -0.02}, "work_function_eV": 4.51, "d_band_centres_from_the_fermi_level_eV": {"Ag52": -4.42, "Ag53": -4.42}, "dipole_e_Å": 0.0}, {"state": "the arriving gas", "is": "a molecule of SiC₅H₁₅N", "lengths_Å": {"Si65–N79": 1.73}, "bonded_neighbours_Å": {"Si65": "N79 1.73, C70 1.87, C66 1.87, C74 1.88", "N79": "C80 1.45, C78 1.45, Si65 1.73"}, "bader_charges_e": {"Si65": 3.02, "N79": -1.51}, "homo_lumo_gap_eV": {"r²SCAN+rVV10": 4.76}}, {"state": "the path's start", "is": "a minimum", "energy_eV": -0.87, "lengths_Å": {"Si65–N79": 1.78, "Si65–Ag53": 4.36, "N79–Ag52": 2.72}, "bonded_neighbours_Å": {"Ag52": "9 Ag at 2.89 to 2.98", "Ag53": "9 Ag at 2.84 to 2.90", "Si65": "N79 1.78, C70 1.86, C66 1.86, C74 1.87", "N79": "C78 1.47, C80 1.47, Si65 1.78"}, "bader_charges_e": {"Ag52": 0.08, "Ag53": 0.0, "Si65": 3.0, "N79": -1.44, "sum over the atoms from the gas": -0.01}, "work_function_eV": 3.66, "dipole_e_Å": 0.55}, {"state": "the saddle", "is": "a saddle", "energy_eV": 1.45, "lengths_Å": {"Si65–N79": 2.68, "Si65–Ag53": 2.61, "N79–Ag52": 2.21}, "imaginary_wavenumber_per_cm": 129, "bonded_neighbours_Å": {"Ag52": "N79 2.21, 9 Ag at 2.88 to 2.95", "Ag53": "Si65 2.61, 9 Ag at 2.89 to 3.01", "Si65": "C74 1.88, C70 1.89, C66 1.92, Ag53 2.61", "N79": "C78 1.45, C80 1.45, Ag52 2.21"}, "bader_charges_e": {"Ag52": 0.15, "Ag53": -0.14, "Si65": 2.34, "N79": -1.03, "sum over the atoms from the gas": -0.24}, "work_function_eV": 4.16, "dipole_e_Å": 0.23}, {"state": "the path's end", "is": "a minimum", "energy_eV": 0.58, "lengths_Å": {"Si65–N79": 5.08, "Si65–Ag53": 2.82, "N79–Ag52": 2.28}, "bonded_neighbours_Å": {"Ag52": "N79 2.28, 9 Ag at 2.89 to 2.98", "Ag53": "9 Ag at 2.80 to 2.93, Si65 2.82", "Si65": "C70 1.89, C66 1.89, C74 1.89, Ag54 2.66, Ag53 2.82", "N79": "C80 1.45, C78 1.46, Ag52 2.28, Ag63 2.29"}, "bader_charges_e": {"Ag52": 0.14, "Ag53": 0.01, "Si65": 2.19, "N79": -1.05, "sum over the atoms from the gas": -0.4}, "work_function_eV": 4.0, "dipole_e_Å": 0.34, "other_bonds_since_the_reactants": "Ag54–Si65 and Ag63–N79 formed"}]}, "structures": {"about": "Positions in Å of the reacting groups and the atoms that hold them, with the vacuum along +z. The slab is periodic in its plane, so two bonded atoms may be printed a cell apart. The minima and saddles are r²SCAN+rVV10's.", "the path's start": "Ag52 1.43 4.18 13.20; Ag53 2.88 6.67 13.01; Ag54 1.43 9.17 13.03; Ag63 -0.02 1.66 13.01; Si65 1.22 5.35 16.82; C66 2.45 6.64 16.29; H67 2.12 7.15 15.37; H68 2.54 7.41 17.06; H69 3.45 6.24 16.10; C70 -0.53 5.94 16.55; H71 -1.26 5.34 17.08; H72 -0.80 5.93 15.49; H73 -0.63 6.97 16.90; C74 1.48 5.00 18.65; H75 0.86 4.18 19.00; H76 1.21 5.89 19.23; H77 2.52 4.76 18.87; C78 2.76 3.22 16.16; N79 1.46 3.85 15.90; C80 0.40 2.87 16.13; H81 2.84 2.84 17.19; H82 3.57 3.92 15.97; H83 2.90 2.36 15.48; H84 -0.58 3.28 15.86; H85 0.36 2.52 17.17; H86 0.57 1.98 15.49", "the saddle": "Ag52 1.42 4.16 13.08; Ag53 2.87 6.67 13.24; Ag54 1.42 9.16 13.00; Ag63 -0.02 1.65 13.03; Si65 2.30 6.90 15.78; C66 3.00 8.69 15.92; H67 2.49 9.41 15.27; H68 2.84 9.02 16.96; H69 4.07 8.73 15.72; C70 0.49 7.17 16.23; H71 0.37 7.09 17.32; H72 -0.22 6.49 15.78; H73 0.20 8.19 15.94; C74 3.27 6.11 17.19; H75 2.71 5.33 17.69; H76 3.48 6.90 17.92; H77 4.22 5.70 16.88; C78 2.83 3.51 15.70; N79 1.73 4.34 15.26; C80 0.55 3.93 16.01; H81 2.92 3.46 16.79; H82 3.79 3.89 15.31; H83 2.73 2.45 15.36; H84 -0.34 4.46 15.66; H85 0.67 4.13 17.09; H86 0.35 2.85 15.90", "the path's end": "Ag52 1.46 4.16 13.16; Ag53 2.86 6.69 13.09; Ag54 1.45 9.11 13.11; Ag63 -0.01 1.65 13.17; Si65 1.79 7.85 15.43; C66 2.64 9.34 16.23; H67 2.16 10.28 15.97; H68 2.61 9.22 17.32; H69 3.69 9.41 15.92; C70 0.05 7.77 16.15; H71 0.13 7.71 17.25; H72 -0.50 6.88 15.82; H73 -0.55 8.64 15.90; C74 2.68 6.33 16.12; H75 2.23 5.39 15.78; H76 2.59 6.38 17.22; H77 3.75 6.31 15.88; C78 1.73 2.30 15.78; N79 0.73 2.92 14.92; C80 -0.29 3.48 15.79; H81 2.18 3.03 16.47; H82 2.55 1.85 15.20; H83 1.30 1.49 16.40; H84 -1.08 3.98 15.21; H85 0.13 4.23 16.48; H86 -0.77 2.71 16.40"}, "run_times": ["search for the step's paths with the learned potential PET-MAD and D3(BJ) (86 atoms): 4,465 s on 16 vCPUs (AMD EPYC).", "first guesses at the step's saddles with the learned potential PET-MAD and D3(BJ) (86 atoms): 412 s on 16 vCPUs (AMD EPYC).", "searches for saddles and their ends with a learned potential, and not DFT, 3 runs (86 atoms): 14 to 93 s each on one shared H100.", "turning groups about their bonds, with no energies: 4 s on 4 vCPUs (AMD EPYC).", "relaxations with a learned potential, and not DFT, 2 runs (86 atoms): 14 to 51 s each on one shared H100.", "checks of the proposed structures with the learned potential PET-MAD and D3(BJ), 2 runs (86 atoms): 30 to 106 s each on 8 vCPUs (AMD EPYC).", "r²SCAN+rVV10 relaxation in our DFT code, with the learned potential PET-MAD choosing the steps, 8 runs (64 to 86 atoms): 138 to 515 s each on 16 vCPUs (AMD EPYC, Intel Xeon).", "r²SCAN+rVV10 single point in our DFT code, with a search for lower electronic states, 11 runs (64 to 86 atoms): 516 to 1,120 s each on 16 vCPUs (AMD EPYC, Intel Xeon).", "r²SCAN+rVV10 relaxation of a molecule in our DFT code, with the learned potential PET-MAD choosing the steps (22 atoms): 36 s on 8 vCPUs (AMD EPYC).", "r²SCAN+rVV10 single point of a molecule in our DFT code, with a search for lower electronic states (22 atoms): 35 s on 8 vCPUs (AMD EPYC).", "r²SCAN+rVV10 search for saddles and their ends in our DFT code, with the learned potential PET-MAD choosing the steps (86 atoms): 4,768 s on 16 vCPUs (AMD EPYC).", "search for the lowest product with the learned potential PET-MAD and D3(BJ) (86 atoms): 317 s on 16 vCPUs (Intel Xeon).", "rev-vdW-DF2 single point of a molecule in our DFT code, with a search for lower electronic states (22 atoms): 20 s on 8 vCPUs (AMD EPYC).", "RPBE single point of a molecule in our DFT code, with a search for lower electronic states (22 atoms): 12 s on 8 vCPUs (AMD EPYC).", "rev-vdW-DF2 single point in our DFT code, with a search for lower electronic states (64 atoms): 1,574 s on 16 vCPUs (Intel Xeon).", "RPBE single point in our DFT code, with a search for lower electronic states (64 atoms): 265 s on 16 vCPUs (AMD EPYC).", "rev-vdW-DF2 single points on 3 structures in our DFT code, with a search for lower electronic states (86 atoms): 1,421 s on 16 vCPUs (AMD EPYC).", "RPBE single points on 3 structures in our DFT code, with a search for lower electronic states (86 atoms): 9,219 s on 16 vCPUs (Intel Xeon).", "r²SCAN+rVV10 force constants by finite differences in our DFT code, 4 runs (64 to 86 atoms): 1,624 to 7,495 s each on 16 vCPUs (AMD EPYC, Intel Xeon).", "r²SCAN+rVV10 force constants by finite differences in our DFT code (22 atoms): 260 s on 8 vCPUs (AMD EPYC)."]}